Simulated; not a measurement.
{"series": "The ions of ZrH₄₋ₙ(vinyl)ₙ, in the gas", "what_changes": "the number of H ligands that vinyl replaces, n", "about": "These values are gathered from the members' own records, and the series may have further members that aren't given here. A pair of members is compared in the methods that have both. The methods disagree on it if two put it in opposite orders, each by more than any stated margin, and it's otherwise too close to tell if one is within that margin. Signs are counted likewise. A percentage is null where the mean size is within the margin. Agreement between methods doesn't show that they're right.", "quantities": [{"quantity": "the vertical ionisation energy, in eV", "methods_and_checks": ["Single points in PySCF, in a triple-zeta basis with diffuse functions (quadruple zeta for CCSD(T)), on ωB97X-D3(BJ) structures, with a shared spin–orbit shift and, unless the value is vertical, zero-point energy. A member may never have been made. The check that follows covers only the members that are marked as within it. On 24 measured vertical ionisation energies of transition metals' compounds (d⁰ and d¹⁰ halides and oxides, metallocenes and two carbonyls), ωB97M-V is off by a mean of 0.22 eV (2.3%), which passes the limit of 5% that was set beforehand, as do its trends."], "members": [{"member": "ZrH4", "ωB97M-V": 10.98, "PBE0-D3(BJ)": 10.7, "r²SCAN-D4": 10.56, "B2GP-PLYP-D3(BJ)": 10.98, "CCSD(T)": 11.02}, {"member": "ZrH(vinyl)3", "note": "ZrH(vinyl)3 has 3 further Zr–C contacts at a bonding distance (2.54 Å) and 3 further Zr–H contacts at a bonding distance (2.25 Å).", "ωB97M-V": 9.17, "PBE0-D3(BJ)": 8.78, "r²SCAN-D4": 8.49, "B2GP-PLYP-D3(BJ)": 8.99, "CCSD(T)": 9.13}, {"member": "Zr(vinyl)4", "ωB97M-V": 8.99, "PBE0-D3(BJ)": 8.59, "r²SCAN-D4": 8.25, "B2GP-PLYP-D3(BJ)": 8.78, "CCSD(T)": 9.01}], "agreement": {"margin": 0.05, "all methods": {"on_each_member's_sign": {"agree": 3, "disagree": 0}, "on_each_pair's_order": {"agree": 3, "disagree": 0}}, "PBE0-D3(BJ) against ωB97M-V": {"on_each_member's_sign": {"agree": 3, "disagree": 0}, "on_each_pair's_order": {"agree": 3, "disagree": 0}, "mean_difference": -0.357, "mean_absolute_difference_as_percent_of_the_mean_size": 3.7, "mean_absolute_difference_in_changes_between_members_as_percent_of_their_mean_size": 6.0}, "r²SCAN-D4 against ωB97M-V": {"on_each_member's_sign": {"agree": 3, "disagree": 0}, "on_each_pair's_order": {"agree": 3, "disagree": 0}, "mean_difference": -0.613, "mean_absolute_difference_as_percent_of_the_mean_size": 6.3, "mean_absolute_difference_in_changes_between_members_as_percent_of_their_mean_size": 16.1}, "B2GP-PLYP-D3(BJ) against ωB97M-V": {"on_each_member's_sign": {"agree": 3, "disagree": 0}, "on_each_pair's_order": {"agree": 3, "disagree": 0}, "mean_difference": -0.13, "mean_absolute_difference_as_percent_of_the_mean_size": 1.3, "mean_absolute_difference_in_changes_between_members_as_percent_of_their_mean_size": 10.6}, "CCSD(T) against ωB97M-V": {"on_each_member's_sign": {"agree": 3, "disagree": 0}, "on_each_pair's_order": {"agree": 3, "disagree": 0}, "mean_difference": 0.00667, "mean_absolute_difference_as_percent_of_the_mean_size": 0.3, "mean_absolute_difference_in_changes_between_members_as_percent_of_their_mean_size": 4.0}}}, {"quantity": "the adiabatic ionisation energy, in eV", "methods_and_checks": ["Single points in PySCF, in a triple-zeta basis with diffuse functions (quadruple zeta for CCSD(T)), on ωB97X-D3(BJ) structures, with a shared spin–orbit shift and, unless the value is vertical, zero-point energy. A member may never have been made. Each ion has the lowest form that any start reached. Other isomers weren't searched for, and may lie lower. The check that follows covers only the members that are marked as within it. On 23 measured adiabatic ionisation energies of transition metals' compounds (small oxides, carbonyls, Cp compounds and three monofluorides), ωB97M-V is off by a mean of 0.22 eV (2.9%), which passes the limit of 5% that was set beforehand, as do its trends."], "members": [{"member": "ZrH4", "note": "ZrH4⁺ has 1 new H–H contact at a bonding distance (0.82 Å). So this value isn't comparable with an intact ion's.", "ωB97M-V": 8.24, "PBE0-D3(BJ)": 8.09, "r²SCAN-D4": 8.18, "B2GP-PLYP-D3(BJ)": 8.27, "CCSD(T)": 8.33}, {"member": "ZrH(vinyl)3", "note": "ZrH(vinyl)3 has 3 further Zr–C contacts at a bonding distance (2.54 Å) and 3 further Zr–H contacts at a bonding distance (2.25 Å). ZrH(vinyl)3⁺ has 1 new C–C contact at a bonding distance (1.43 Å). So this value isn't comparable with an intact ion's.", "ωB97M-V": 5.88, "PBE0-D3(BJ)": 5.63, "r²SCAN-D4": 5.66, "B2GP-PLYP-D3(BJ)": 5.86, "CCSD(T)": 5.99}, {"member": "Zr(vinyl)4", "note": "Zr(vinyl)4⁺ has 2 new Zr–H contacts at a bonding distance (2.17, 2.18 Å) and 1 new C–C contact at a bonding distance (1.43 Å). So this value isn't comparable with an intact ion's.", "ωB97M-V": 5.22, "PBE0-D3(BJ)": 4.93, "r²SCAN-D4": 5.01, "B2GP-PLYP-D3(BJ)": 5.21, "CCSD(T)": 5.34}], "agreement": {"margin": 0.05, "all methods": {"on_each_member's_sign": {"agree": 3, "disagree": 0}, "on_each_pair's_order": {"agree": 3, "disagree": 0}}, "PBE0-D3(BJ) against ωB97M-V": {"on_each_member's_sign": {"agree": 3, "disagree": 0}, "on_each_pair's_order": {"agree": 3, "disagree": 0}, "mean_difference": -0.23, "mean_absolute_difference_as_percent_of_the_mean_size": 3.6, "mean_absolute_difference_in_changes_between_members_as_percent_of_their_mean_size": 4.6}, "r²SCAN-D4 against ωB97M-V": {"on_each_member's_sign": {"agree": 3, "disagree": 0}, "on_each_pair's_order": {"agree": 3, "disagree": 0}, "mean_difference": -0.163, "mean_absolute_difference_as_percent_of_the_mean_size": 2.5, "mean_absolute_difference_in_changes_between_members_as_percent_of_their_mean_size": 5.3}, "B2GP-PLYP-D3(BJ) against ωB97M-V": {"on_each_member's_sign": {"agree": 3, "disagree": 0}, "on_each_pair's_order": {"agree": 3, "disagree": 0}, "mean_difference": 0.0, "mean_absolute_difference_as_percent_of_the_mean_size": 0.3, "mean_absolute_difference_in_changes_between_members_as_percent_of_their_mean_size": 1.7}, "CCSD(T) against ωB97M-V": {"on_each_member's_sign": {"agree": 3, "disagree": 0}, "on_each_pair's_order": {"agree": 3, "disagree": 0}, "mean_difference": 0.107, "mean_absolute_difference_as_percent_of_the_mean_size": 1.7, "mean_absolute_difference_in_changes_between_members_as_percent_of_their_mean_size": 1.0}}}, {"quantity": "the adiabatic electron affinity, in eV", "methods_and_checks": ["Single points in PySCF, in a triple-zeta basis with diffuse functions (quadruple zeta for CCSD(T)), on ωB97X-D3(BJ) structures, with a shared spin–orbit shift and, unless the value is vertical, zero-point energy. A member may never have been made. Each ion has the lowest form that any start reached. Other isomers weren't searched for, and may lie lower. The check that follows covers only the members that are marked as within it. On 36 measured adiabatic electron affinities of transition metals' compounds (mostly oxides and carbonyls, with only two halides), ωB97M-V is off by a mean of 0.20 eV (9.8%), which passes the limit of 12% that was set beforehand, as do its trends."], "members": [{"member": "ZrH4", "note": "It's within the check.", "ωB97M-V": 0.99, "PBE0-D3(BJ)": 0.95, "r²SCAN-D4": 0.97, "B2GP-PLYP-D3(BJ)": 0.87, "CCSD(T)": 0.94}, {"member": "ZrH(vinyl)3", "note": "ZrH(vinyl)3 has 3 further Zr–C contacts at a bonding distance (2.54 Å) and 3 further Zr–H contacts at a bonding distance (2.25 Å). ZrH(vinyl)3⁻ has 2 stretched or broken Zr–H bonds (3.23, 3.36 Å). So this value isn't comparable with an intact ion's.", "ωB97M-V": 0.42, "PBE0-D3(BJ)": 0.52, "r²SCAN-D4": 0.6, "B2GP-PLYP-D3(BJ)": 0.38, "CCSD(T)": 0.45}, {"member": "Zr(vinyl)4", "ωB97M-V": 0.52, "PBE0-D3(BJ)": 0.75, "r²SCAN-D4": 0.75, "B2GP-PLYP-D3(BJ)": 0.5, "CCSD(T)": 0.56}], "agreement": {"margin": 0.05, "all methods": {"on_each_member's_sign": {"agree": 3, "disagree": 0}, "on_each_pair's_order": {"agree": 3, "disagree": 0}}, "PBE0-D3(BJ) against ωB97M-V": {"on_each_member's_sign": {"agree": 3, "disagree": 0}, "on_each_pair's_order": {"agree": 3, "disagree": 0}, "mean_difference": 0.0967, "mean_absolute_difference_as_percent_of_the_mean_size": 19.2, "mean_absolute_difference_in_changes_between_members_as_percent_of_their_mean_size": 47.4}, "r²SCAN-D4 against ωB97M-V": {"on_each_member's_sign": {"agree": 3, "disagree": 0}, "on_each_pair's_order": {"agree": 3, "disagree": 0}, "mean_difference": 0.13, "mean_absolute_difference_as_percent_of_the_mean_size": 22.3, "mean_absolute_difference_in_changes_between_members_as_percent_of_their_mean_size": 43.9}, "B2GP-PLYP-D3(BJ) against ωB97M-V": {"on_each_member's_sign": {"agree": 3, "disagree": 0}, "on_each_pair's_order": {"agree": 3, "disagree": 0}, "mean_difference": -0.06, "mean_absolute_difference_as_percent_of_the_mean_size": 9.3, "mean_absolute_difference_in_changes_between_members_as_percent_of_their_mean_size": 17.5}, "CCSD(T) against ωB97M-V": {"on_each_member's_sign": {"agree": 3, "disagree": 0}, "on_each_pair's_order": {"agree": 3, "disagree": 0}, "mean_difference": 0.00667, "mean_absolute_difference_as_percent_of_the_mean_size": 6.2, "mean_absolute_difference_in_changes_between_members_as_percent_of_their_mean_size": 15.8}}}, {"quantity": "the peak of the total cross section for ionisation by electrons, in Å²", "methods_and_checks": ["The binary-encounter-Bethe (BEB) model, on PySCF's Hartree–Fock orbitals with its threshold moved to DFT's ionisation energy, or on G₀W₀'s levels from ωB97X-D3(BJ). Both have core potentials beyond Ne. On 1 measured peak cross section of a transition metal's compound, BEB on Hartree–Fock's levels is off by 0.30 Å² (2.0%), but that is too few to judge."], "members": [{"member": "ZrH4", "BEB on Hartree–Fock's levels": 7.1, "BEB on G₀W₀'s levels": 7.16}, {"member": "ZrH(vinyl)3", "note": "ZrH(vinyl)3 has 3 further Zr–C contacts at a bonding distance (2.54 Å) and 3 further Zr–H contacts at a bonding distance (2.25 Å).", "BEB on Hartree–Fock's levels": 19.6, "BEB on G₀W₀'s levels": 22.0}, {"member": "Zr(vinyl)4", "BEB on Hartree–Fock's levels": 24.3, "BEB on G₀W₀'s levels": 27.3}], "agreement": {"BEB on G₀W₀'s levels against BEB on Hartree–Fock's levels": {"on_each_member's_sign": {"agree": 3, "disagree": 0}, "on_each_pair's_order": {"agree": 3, "disagree": 0}, "mean_difference": 1.82, "mean_absolute_difference_as_percent_of_the_mean_size": 10.7, "mean_absolute_difference_in_changes_between_members_as_percent_of_their_mean_size": 17.1}}}, {"quantity": "the mean static electronic polarisability, in Å³", "methods_and_checks": ["ωB97M-V without its VV10 term, in PySCF, with all electrons in x2c-TZVPPall and diffuse functions. The polarisability is the electronic part alone, from the dipole in small static fields. The check that follows covers only the members that are marked as within it. On 16 measured polarisabilities (of hydrides, halides, three metallocenes and OsO4), ωB97M-V is off by a mean of 0.31 Å³ (3.6%), which passes the limit of 6% that was set beforehand, as do its trends."], "members": [{"member": "ZrH4", "ωB97M-V": 7.71}, {"member": "ZrH(vinyl)3", "note": "ZrH(vinyl)3 has 3 further Zr–C contacts at a bonding distance (2.54 Å) and 3 further Zr–H contacts at a bonding distance (2.25 Å).", "ωB97M-V": 17.4}, {"member": "Zr(vinyl)4", "ωB97M-V": 21.1}]}]}